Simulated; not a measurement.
{"formula": "SrBi2O4", "space_group": "C2/m", "property": "point defect", "of": {"defect": "interstitial H"}, "method": {"name": "DD-RSH-CAM supercell at one k-point, with the atoms relaxed from where r²SCAN+rVV10 left them after a search in PBEsol, and corrected for its size, with r²SCAN+rVV10's changes of energy in a larger supercell of 140 atoms", "program": "VASP 6.6.1, with our DFT code for the band gap and the permittivities, and pydefect 0.10.1 for the correction", "known_error": "Hydrogen's levels were 0.13 eV from measured ones on average in eight semiconductors, though in wide gaps it came out deep where a shallow state is also seen; those tests had no larger supercell and no relaxation in the hybrid."}, "notes": ["Charges from +1 to −1 were calculated, in a supercell of 56 atoms whose images lie 10.5 Å apart. There, at one mean-value k-point, away from Γ, VASP relaxed 24 defect structures with PBEsol, and then, with r²SCAN+rVV10, the best at each charge that the defect held. A relaxation stops, often at its first step in the second functional, once it is predicted to gain under 4 meV more in the first or 8 meV in the second, and that gain is counted. One that runs out of steps may have up to 50 meV left. The size correction (after Kumagai and Oba) uses a static permittivity of 9 to 26 by axis.", "Only its likeliest places were calculated, so a lower one may have been missed. Only the nearest neighbours are listed, so longer bonds may be left out.", "In our tests on nine oxides of Zn, Cd or main-group metals, DD-RSH-CAM's gap was always wider than the measured one, by 0.7 eV on average. So this gap may be too wide, and levels may lie nearer one edge or both than is given.", "The remaining notes are on the crystal's structure and ground state.", "Without spin–orbit coupling, a wide gap in r²SCAN+rVV10 of an oxide of Bi is typically within about 10% of the measured edge of absorption.", "With spin–orbit coupling a gap in r²SCAN+rVV10 is usually too narrow, so it needn't be nearer the real one than the gap without."], "structure": {"cell": {"a": 19.22, "b": 4.328, "c": 5.991, "beta": 93.55}, "sites": [["Sr", "4i", 0.2349, 0, 0.2605], ["Bi", "4i", 0.101, 0, 0.8121], ["Bi", "4i", 0.4248, 0, 0.7258], ["O", "4i", 0.0914, 0, 0.1713], ["O", "4i", 0.2056, 0, 0.8501], ["O", "4i", 0.3267, 0, 0.5764], ["O", "4i", 0.4057, 0, 0.0739]], "relaxed_in": "r²SCAN+rVV10", "starting_structure": "a calculated one from the Materials Project"}, "values": {"host_band_gap_eV": 4.8, "stable_charges": [1, -1], "transition_levels": [{"charges": "+1/-1", "above_valence_band_eV": 4.24, "below_conduction_band_eV": 0.56}]}, "ground_state": {"method": "r²SCAN+rVV10", "program": "our DFT code", "energy_above_hull_meV_per_atom": 0, "magnetic_order": "none"}, "notes_on_the_results": {"notes": ["VASP then relaxed the perfect cell and three of the defect's structures in DD-RSH-CAM, on the same lattice but without dispersion forces. The perfect cell's atoms moved by up to 0.12 Å, which gained 0.67 eV, and the defect's structures were given the same moves beforehand. The valence-band top is the perfect cell's highest level, moved by r²SCAN's step from its k-point to the true top. The gap of 4.80 eV is DD-RSH-CAM's by our DFT code on r²SCAN's structure, plus the 0.22 eV by which relaxing widened it at the cell's k-point. These values leave out spin–orbit coupling, which narrows the ground state's gap by 0.17 eV. DD-RSH-CAM's share of exact exchange falls from 100% at short range to 22% at long range, which is the inverse of the crystal's electronic permittivity, and is half way between at 0.4 Å.", "With r²SCAN+rVV10, VASP also relaxed the states that are stable or nearly so in a larger supercell, of 140 atoms whose images lie 14.5 Å apart, and corrected them likewise. That changed their energies by −0.01 eV at +1, 0.00 eV at 0 and 0.00 eV at −1. DD-RSH-CAM wasn't run in that cell, and its energies at those charges are given the same changes.", "As the Fermi level rises through the gap, the defect's charge goes from +1 to −1. (+1/−1) lies 4.24 eV above the valence-band top and 0.56 eV below the conduction-band bottom. It takes more than one electron at once (negative U), and there the charge 0 lies 0.53 eV higher by a hydrogen-like estimate.", "Counting from the valence-band top, the study from r²SCAN+rVV10's energies, in HSE06's gap of 3.7 eV, has (+1/−1) at 3.23 eV. That puts (+1/−1) 0.50 eV below HSE06's conduction-band bottom.", "At a charge of +1, it has 1 O at 0.99 Å. At a charge of −1, it has 4 Bi at 2.50 to 2.75 Å and 2 O at 2.80 to 2.83 Å.", "The defect's own relaxation in DD-RSH-CAM gained 0.07 eV at +1, 0.02 eV at 0 and 0.01 eV at −1.", "From H₂ gas at 1000 K and 1 bar, whatever else that would form, H⁺ costs −2.88 eV with the Fermi level at the valence-band top."]}, "run_times": {"this_property": ["Our DFT code, r²SCAN DFPT permittivity and Born charges with their ground state (14 atoms, 36 k-points, further k-points of its own for the field's response): 13 s on 16 vCPUs (AMD EPYC).", "Our DFT code, RPA@r²SCAN dielectric matrix at one q-point with its ground state (14 atoms, 6 k-points, 1,038 empty bands, 150 eV screening cutoff): 34 s on 16 vCPUs (AMD EPYC).", "Our DFT code, DD-RSH-CAM single point (14 atoms, 25 k-points): 50 s on 16 vCPUs (AMD EPYC).", "Our DFT code, DD-RSH-CAM's screened stand-in single point with band energies (14 atoms, 25 k-points, bands at 9 k-points): 61 s on 16 vCPUs (AMD EPYC).", "Our DFT code, r²SCAN single point, 2 runs (14 atoms): 7 s (36 k-points) and 18 s (160 k-points) on 4 vCPUs (AMD EPYC).", "Our DFT code, r²SCAN single point with band energies (14 atoms, 36 k-points, bands at 94 k-points): 7 s on 16 vCPUs (AMD EPYC).", "Our DFT code, r²SCAN single point with band energies, 3 runs (14 atoms): from 8 s (100 k-points, bands at 4 k-points) to 13 s (36 k-points, bands at 32 k-points) on 4 vCPUs (AMD EPYC), summing to 32 s.", "Our DFT code, HSE06 single point with band energies (14 atoms, 25 k-points, bands at 9 k-points): 52 s on 16 vCPUs (AMD EPYC).", "Our DFT code, r²SCAN DFPT Γ-point phonons, permittivity and Born charges with their ground state (14 atoms, 36 k-points, further k-points of its own for the field's response): 56 s on 4 vCPUs (AMD EPYC 9R45).", "pydefect, finite-size charge corrections, 28 runs: 2 to 3 s each on 4 vCPUs (AMD EPYC), summing to 77 s.", "Its runs, timed or not, include those on the perfect crystal, and the semilocal search for the defect's structures."]}}